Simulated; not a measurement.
{"material": "Ni₂Ga₃ on O-terminated diamond(111)", "family": "contacts to diamond", "design": {"semiconductor": "diamond", "face": "(111)", "contact": "Ni2Ga3", "termination": "O"}, "name": "Ni₂Ga₃ on O-terminated diamond(111)", "semiconductor": "diamond", "semiconductor_face": "(111)", "contact": "Ni2Ga3", "contact_structure": "relaxed from COD 7221118", "contact_space_group": "P-3m1", "spin": "none, so any magnetic order is left out", "terminating_element": "O", "segregated_element": null, "method": "Periodic cells of alternating semiconductor and contact, each with two interfaces and its own orientation of the contact, which takes the strain. The learned potential PET-MAD chose each cell's endings and arrangement. Our DFT code then relaxed all but the semiconductor's middle in r²SCAN (PAW, 480 eV). A barrier joins r²SCAN's Fermi level to the bulk's HSE06 band edges through the electrostatic potential in that middle, with spin–orbit coupling in the valence edge. It and the interface energy are means of the cell's two interfaces. The interface energy is against the bulk semiconductor and the strained contact, whose strain energy is the learned potential's, at the chemical potentials given, which are in the middle of any range that is left free, and against the pure element for any added atoms. That with no reservoir has each cell at the potentials that favour it least, of those that the two crystals allow. A relaxation has settled once its forces are under 0.12 eV/Å and the next step promises under 0.03 eV, or once they are under 0.35 eV/Å and two steps have gained under 0.03 eV.", "check_against_measurements": {"summary": "This method failed its comparison with measurements on such contacts. Against published hole barriers of 38 contacts on bare or terminated diamond, it was 0.62 eV off (root mean square), and 0.31 eV too high on average. The difference between two contacts or terminations was 0.66 eV off, which ties with the 0.67 eV of predicting none. Compounds and interface energies are unchecked. That comparison came before terminated faces were made to keep their order, and a rerun of most of those cases was no better. The calculated gap is 5.30 eV, against a measured 5.47 (as quoted by Baumann and Nemanich, Journal of Applied Physics 83, 2072, 1998). So these values are this method's, and aren't known to be a real contact's.", "properties": {}}, "notes": ["the interface energy includes the added atoms' binding, against their own gas or crystal, so it can be negative", "every interface is clean and at 0 K; the search lets the outer 3 to 4 Å of each crystal mix, which for a reactive metal can take up most or all of the contact, as that may be only 11 Å thick", "the search is short and can miss the lowest arrangement, and the barriers have no image lowering or band bending", "the k-mesh is shifted to leave out the zone's centre, so states at a band's very edge aren't sampled; a negative barrier means that the Fermi level lies in the band, and its size is rough", "VASP supplied the band edges' small steps from the k-mesh to the true extrema, and the spin–orbit shift", "each face has one terminating atom for each of its outer atoms, and the search favoured arrangements that keep that layer on it under the contact"], "electron_barrier_eV": 4.22, "hole_barrier_eV": 1.08, "hse06_band_gap_eV": 5.3, "interface_energy_J_per_m2": -2.91, "interface_energy_with_no_reservoir_J_per_m2": -2.5, "values_are": "means over the cells", "cells_without_a_result": 0, "barrier_standard_error_eV": 0.37, "barrier_standard_error_is": "from the 0.52 eV by which such a contact's cells usually scatter", "chemical_potentials_against_the_elements_eV": {"C": 0.0, "Ni": -0.53, "Ga": -0.35}, "cells": [{"contact_face": "(0001)", "contact_strains_percent": [-4.4, -4.4], "area_angstrom2": 38.4, "formula": "C140Ga24Ni12O14", "electron_barrier_eV": 4.24, "hole_barrier_eV": 1.05, "interface_energy_J_per_m2": -2.92, "k_mesh": [6, 6, 1], "largest_force_eV_per_angstrom": 0.26, "relaxation_settled": true, "thickest_mixed_layer_angstrom": 0.0, "contact_atoms": 36, "contact_atoms_over_3.6_angstrom_from_the_semiconductors": 28, "structure_from_the_learned_potential": {"lattice_angstrom": [[-1.259, 6.541, 0.0], [-5.035, -4.361, 0.0], [-1.848, -0.172, 35.907]], "species": ["Ga", "Ga", "Ga", "Ni", "Ni", "Ni", "Ga", "Ga", "Ga", "Ga", "Ga", "Ga", "O", "O", "O", "O", "O", "O", "O", "C", "C", "C", "C", "C", "C", "C", "C", "C", "C", "C", "C", "C", "C", "C", "C", "C", "C", "C", "C", "C", "C", "C", "C", "C", "C", "C", "C", "C", "C", "C", "C", "C", "C", "C", "C", "C", "C", "C", "C", "C", "C", "C", "C", "C", "C", "C", "C", "C", "C", "C", "C", "C", "C", "C", "C", "C", "C", "C", "C", "C", "C", "C", "C", "C", "C", "C", "C", "C", "C", "C", "C", "C", "C", "C", "C", "C", "C", "C", "C", "C", "C", "C", "C", "C", "C", "C", "C", "C", "C", "C", "C", "C", "C", "C", "C", "C", "C", "C", "C", "C", "C", "C", "C", "C", "C", "C", "C", "C", "C", "C", "C", "C", "C", "C", "C", "C", "C", "C", "C", "C", "C", "C", "C", "C", "C", "C", "C", "C", "C", "C", "C", "C", "C", "C", "C", "C", "C", "C", "C", "O", "O", "O", "O", "O", "O", "O", "Ga", "Ga", "Ga", "Ga", "Ga", "Ga", "Ni", "Ni", "Ni", "Ga", "Ga", "Ga", "Ni", "Ni", "Ni", "Ga", "Ga", "Ga", "Ga", "Ga", "Ga", "Ni", "Ni", "Ni"], "cartesian_positions_angstrom": [[-5.474, -0.443, -16.531], [-1.706, 0.241, -16.456], [-4.192, 3.177, -16.417], [-5.192, -2.562, -15.404], [-2.432, 4.373, -15.15], [-3.141, 1.546, -14.993], [-5.661, 1.689, -14.871], [-3.359, -1.074, -14.862], [-2.503, 2.95, -13.147], [-4.838, -2.736, -13.056], [-1.266, -0.832, -13.055], [-3.957, 0.65, -12.992], [-1.248, 2.153, -11.969], [-6.249, 2.184, -11.97], [-3.801, 2.203, -11.943], [-2.503, 0.03, -11.943], [-5.149, -0.084, -11.912], [-3.649, -2.101, -11.898], [-2.509, 4.33, -11.88], [-5.042, -0.008, -10.54], [-1.256, 2.184, -10.546], [-3.764, -2.172, -10.538], [-3.775, 2.185, -10.532], [-6.292, 2.185, -10.547], [-2.51, 0.002, -10.532], [-2.514, 4.362, -10.499], [-3.773, 0.727, -10.024], [-5.035, 2.906, -10.023], [-5.035, -1.455, -10.014], [-2.514, 2.91, -10.017], [-1.253, 0.729, -10.028], [-1.256, 5.094, -10.011], [-2.515, -1.451, -9.999], [-3.772, 0.725, -8.479], [-5.035, -1.452, -8.475], [-5.036, 2.909, -8.482], [-2.512, 2.905, -8.479], [-1.256, 5.092, -8.476], [-1.253, 0.732, -8.483], [-2.518, -1.449, -8.47], [-5.032, -2.904, -7.956], [-3.776, -0.725, -7.958], [-2.512, 1.455, -7.963], [-5.031, 1.454, -7.962], [-3.772, 3.632, -7.961], [-1.258, 3.635, -7.957], [-1.256, -0.723, -7.958], [-5.033, -2.904, -6.414], [-1.259, -0.725, -6.419], [-3.776, -0.728, -6.419], [-1.259, 3.638, -6.417], [-3.773, 3.636, -6.42], [-2.514, 1.456, -6.421], [-5.034, 1.455, -6.418], [-1.256, 2.185, -5.902], [-2.518, 0.002, -5.908], [-3.772, -2.18, -5.904], [-0.001, 0.002, -5.902], [-2.516, 4.365, -5.905], [-3.772, 2.182, -5.903], [-5.033, -0.0, -5.904], [-1.258, 2.185, -4.361], [-2.516, 0.004, -4.368], [-0.002, 0.003, -4.361], [-3.778, -2.179, -4.366], [-2.517, 4.362, -4.367], [-5.035, -0.0, -4.366], [-3.778, 2.183, -4.363], [-5.033, -1.45, -3.852], [-1.256, 5.087, -3.856], [-3.777, 0.727, -3.856], [-5.036, 2.91, -3.852], [-1.26, 0.731, -3.851], [-2.52, 2.91, -3.852], [-2.518, -1.452, -3.856], [-5.036, -1.454, -2.313], [-1.259, 5.088, -2.313], [-3.777, 0.727, -2.313], [-5.036, 2.907, -2.313], [-1.259, 0.727, -2.313], [-2.518, 2.907, -2.313], [-2.518, -1.454, -2.313], [-3.777, -0.727, -1.799], [-5.036, 1.454, -1.799], [-2.518, 1.454, -1.799], [-3.777, 3.634, -1.799], [-5.036, -2.907, -1.799], [-1.259, 3.634, -1.799], [-1.259, -0.727, -1.799], [-3.777, -0.727, -0.257], [-5.036, 1.454, -0.257], [-2.518, 1.454, -0.257], [-3.777, 3.634, -0.257], [-5.036, -2.907, -0.257], [-1.259, 3.634, -0.257], [-1.259, -0.727, -0.257], [-2.518, 0.0, 0.257], [-3.777, 2.18, 0.257], [-1.259, 2.18, 0.257], [-2.518, 4.361, 0.257], [-3.777, -2.18, 0.257], [-5.036, 0.0, 0.257], [-1.259, 6.541, 0.257], [-2.518, 0.0, 1.799], [-3.777, 2.18, 1.799], [-1.259, 2.18, 1.799], [-2.518, 4.361, 1.799], [-3.777, -2.18, 1.799], [-5.036, 0.0, 1.799], [-1.259, 6.541, 1.799], [-1.259, 0.727, 2.313], [-2.518, 2.907, 2.313], [-5.036, -1.454, 2.313], [-1.259, 5.088, 2.313], [-2.518, -1.454, 2.313], [-3.777, 0.727, 2.313], [-5.036, 2.907, 2.313], [-1.255, 0.727, 3.854], [-2.518, 2.906, 3.854], [-5.037, -1.451, 3.853], [-1.259, 5.089, 3.852], [-2.517, -1.454, 3.853], [-3.774, 0.728, 3.854], [-5.035, 2.912, 3.854], [-3.776, -0.728, 4.365], [-1.261, 3.637, 4.365], [-1.259, -0.726, 4.365], [-5.034, -2.905, 4.366], [-3.774, 3.634, 4.366], [-5.034, 1.457, 4.363], [-2.515, 1.452, 4.367], [-1.257, 3.639, 5.901], [-5.032, -2.905, 5.904], [-3.773, 3.632, 5.907], [-3.773, -0.725, 5.903], [-1.258, -0.727, 5.904], [-2.52, 1.453, 5.906], [-5.035, 1.456, 5.904], [-1.26, 2.184, 6.411], [-3.77, -2.18, 6.418], [-1.259, 6.543, 6.421], [-2.515, -0.003, 6.424], [-5.034, 0.004, 6.416], [-2.516, 4.363, 6.424], [-3.777, 2.178, 6.427], [-1.26, 2.182, 7.941], [-5.038, 0.004, 7.952], [-2.519, 0.001, 7.959], [-3.77, -2.177, 7.96], [-2.519, 4.366, 7.97], [0.001, 0.004, 7.964], [-3.778, 2.177, 7.972], [-5.032, -1.453, 8.439], [-2.517, 2.911, 8.467], [-5.037, 2.909, 8.476], [-1.26, 5.092, 8.484], [-2.516, -1.447, 8.492], [-1.262, 0.742, 8.485], [-3.774, 0.713, 8.489], [-5.003, -1.468, 9.824], [-1.267, 0.879, 9.846], [-3.778, 0.578, 9.86], [-2.532, 2.92, 9.881], [-5.069, 2.89, 9.888], [-1.235, 5.126, 9.911], [-2.489, -1.472, 9.916], [-3.796, 1.982, 10.932], [-1.174, 3.573, 10.998], [-1.305, -0.475, 10.995], [-3.809, -2.15, 11.09], [-1.988, 1.624, 12.797], [-5.506, 1.028, 12.807], [-4.13, 3.156, 12.924], [-4.99, -1.375, 13.108], [-1.59, -0.7, 13.35], [-4.809, -3.506, 14.348], [-2.272, 3.714, 14.389], [-3.573, 0.106, 14.466], [-5.689, 0.818, 15.198], [-3.12, -2.089, 15.128], [-1.841, 1.547, 15.2], [-5.213, -1.363, 16.202], [-3.984, 2.262, 16.181], [-1.461, -0.64, 16.196], [-5.65, 0.823, 17.685], [-3.125, -2.12, 17.605], [-1.884, 1.55, 17.646], [-5.203, -1.401, 18.647], [-3.964, 2.268, 18.705], [-1.483, -0.612, 18.645]]}, "structure_relaxed_in_r2scan": {"lattice_angstrom": [[-1.259, 6.541, 0.0], [-5.035, -4.361, 0.0], [-2.01, -0.257, 35.926]], "species": ["Ga", "Ga", "Ga", "Ni", "Ni", "Ni", "Ga", "Ga", "Ga", "Ga", "Ga", "Ga", "O", "O", "O", "O", "O", "O", "O", "C", "C", "C", "C", "C", "C", "C", "C", "C", "C", "C", "C", "C", "C", "C", "C", "C", "C", "C", "C", "C", "C", "C", "C", "C", "C", "C", "C", "C", "C", "C", "C", "C", "C", "C", "C", "C", "C", "C", "C", "C", "C", "C", "C", "C", "C", "C", "C", "C", "C", "C", "C", "C", "C", "C", "C", "C", "C", "C", "C", "C", "C", "C", "C", "C", "C", "C", "C", "C", "C", "C", "C", "C", "C", "C", "C", "C", "C", "C", "C", "C", "C", "C", "C", "C", "C", "C", "C", "C", "C", "C", "C", "C", "C", "C", "C", "C", "C", "C", "C", "C", "C", "C", "C", "C", "C", "C", "C", "C", "C", "C", "C", "C", "C", "C", "C", "C", "C", "C", "C", "C", "C", "C", "C", "C", "C", "C", "C", "C", "C", "C", "C", "C", "C", "C", "C", "C", "C", "C", "C", "O", "O", "O", "O", "O", "O", "O", "Ga", "Ga", "Ga", "Ga", "Ga", "Ga", "Ni", "Ni", "Ni", "Ga", "Ga", "Ga", "Ni", "Ni", "Ni", "Ga", "Ga", "Ga", "Ga", "Ga", "Ga", "Ni", "Ni", "Ni"], "cartesian_positions_angstrom": [[-5.425, -0.311, -16.463], [-1.693, 0.364, -16.467], [-4.201, 3.292, -16.335], [-5.203, -2.463, -15.398], [-2.399, 4.368, -15.072], [-3.171, 1.6, -14.992], [-5.707, 1.768, -14.862], [-3.317, -0.974, -14.866], [-2.522, 2.949, -13.113], [-4.842, -2.729, -13.044], [-1.281, -0.84, -13.045], [-3.978, 0.656, -12.992], [-1.263, 2.15, -11.967], [-6.265, 2.194, -11.964], [-3.821, 2.202, -11.938], [-2.517, 0.044, -11.947], [-5.165, -0.09, -11.92], [-3.647, -2.1, -11.9], [-2.521, 4.328, -11.864], [-5.047, -0.013, -10.551], [-1.26, 2.181, -10.546], [-3.763, -2.176, -10.539], [-3.782, 2.183, -10.533], [-6.297, 2.181, -10.542], [-2.516, 0.004, -10.536], [-2.52, 4.355, -10.486], [-3.78, 0.726, -10.033], [-5.04, 2.905, -10.021], [-5.038, -1.457, -10.022], [-2.52, 2.901, -10.013], [-1.261, 0.731, -10.032], [-1.258, 5.089, -10.01], [-2.521, -1.447, -10.001], [-3.776, 0.726, -8.484], [-5.039, -1.46, -8.478], [-5.039, 2.903, -8.477], [-2.518, 2.901, -8.473], [-1.257, 5.09, -8.474], [-1.261, 0.726, -8.484], [-2.521, -1.449, -8.469], [-5.039, -2.913, -7.963], [-3.782, -0.725, -7.964], [-2.517, 1.452, -7.963], [-5.033, 1.45, -7.963], [-3.779, 3.633, -7.965], [-1.26, 3.632, -7.963], [-1.258, -0.725, -7.961], [-5.037, -2.908, -6.421], [-1.258, -0.726, -6.422], [-3.782, -0.726, -6.422], [-1.264, 3.635, -6.422], [-3.78, 3.634, -6.423], [-2.522, 1.451, -6.42], [-5.034, 1.453, -6.422], [-1.261, 2.18, -5.91], [-2.519, -0.003, -5.91], [-3.779, -2.18, -5.907], [0.002, -0.002, -5.908], [-2.521, 4.362, -5.908], [-3.778, 2.182, -5.908], [-5.04, -0.0, -5.908], [-1.261, 2.177, -4.366], [-2.519, 0.003, -4.369], [0.002, -0.002, -4.367], [-3.776, -2.18, -4.365], [-2.52, 4.361, -4.366], [-5.034, -0.002, -4.368], [-3.777, 2.18, -4.366], [-5.036, -1.455, -3.855], [-1.258, 5.084, -3.856], [-3.777, 0.726, -3.854], [-5.035, 2.907, -3.854], [-1.257, 0.723, -3.854], [-2.518, 2.907, -3.855], [-2.518, -1.45, -3.855], [-5.036, -1.454, -2.313], [-1.259, 5.088, -2.313], [-3.777, 0.727, -2.313], [-5.036, 2.907, -2.313], [-1.259, 0.727, -2.313], [-2.518, 2.907, -2.313], [-2.518, -1.454, -2.313], [-3.777, -0.727, -1.799], [-5.036, 1.454, -1.799], [-2.518, 1.454, -1.799], [-3.777, 3.634, -1.799], [-5.036, -2.907, -1.799], [-1.259, 3.634, -1.799], [-1.259, -0.727, -1.799], [-3.777, -0.727, -0.257], [-5.036, 1.454, -0.257], [-2.518, 1.454, -0.257], [-3.777, 3.634, -0.257], [-5.036, -2.907, -0.257], [-1.259, 3.634, -0.257], [-1.259, -0.727, -0.257], [-2.518, 0.0, 0.257], [-3.777, 2.18, 0.257], [-1.259, 2.18, 0.257], [-2.518, 4.361, 0.257], [-3.777, -2.18, 0.257], [-5.036, 0.0, 0.257], [-1.259, 6.541, 0.257], [-2.518, 0.0, 1.799], [-3.777, 2.18, 1.799], [-1.259, 2.18, 1.799], [-2.518, 4.361, 1.799], [-3.777, -2.18, 1.799], [-5.036, 0.0, 1.799], [-1.259, 6.541, 1.799], [-1.259, 0.727, 2.313], [-2.518, 2.907, 2.313], [-5.036, -1.454, 2.313], [-1.259, 5.088, 2.313], [-2.518, -1.454, 2.313], [-3.777, 0.727, 2.313], [-5.036, 2.907, 2.313], [-1.257, 0.728, 3.856], [-2.518, 2.91, 3.854], [-5.031, -1.451, 3.855], [-1.261, 5.086, 3.854], [-2.516, -1.455, 3.854], [-3.779, 0.728, 3.852], [-5.037, 2.907, 3.855], [-3.772, -0.724, 4.369], [-1.257, 3.634, 4.367], [-1.258, -0.726, 4.368], [-5.033, -2.904, 4.369], [-3.776, 3.632, 4.368], [-5.036, 1.453, 4.368], [-2.519, 1.453, 4.362], [-1.261, 3.636, 5.906], [-5.034, -2.908, 5.91], [-3.773, 3.629, 5.91], [-3.773, -0.724, 5.91], [-1.254, -0.727, 5.909], [-2.518, 1.452, 5.904], [-5.038, 1.458, 5.91], [-1.262, 2.182, 6.414], [-3.768, -2.18, 6.416], [-1.26, 6.543, 6.432], [-2.511, -0.002, 6.427], [-5.037, 0.005, 6.416], [-2.518, 4.363, 6.426], [-3.774, 2.176, 6.431], [-1.262, 2.185, 7.944], [-5.036, 0.004, 7.954], [-2.514, 0.001, 7.97], [-3.774, -2.182, 7.958], [-2.515, 4.366, 7.974], [0.001, 0.003, 7.974], [-3.774, 2.18, 7.981], [-5.032, -1.453, 8.438], [-2.516, 2.916, 8.483], [-5.037, 2.909, 8.482], [-1.259, 5.093, 8.492], [-2.518, -1.452, 8.489], [-1.259, 0.748, 8.492], [-3.774, 0.715, 8.498], [-5.002, -1.468, 9.817], [-1.261, 0.874, 9.854], [-3.769, 0.576, 9.866], [-2.548, 2.933, 9.893], [-5.07, 2.879, 9.885], [-1.249, 5.124, 9.912], [-2.495, -1.479, 9.912], [-3.807, 1.977, 10.937], [-1.162, 3.571, 10.997], [-1.317, -0.48, 10.998], [-3.817, -2.171, 11.066], [-2.054, 1.685, 12.795], [-5.608, 1.034, 12.8], [-4.223, 3.117, 12.943], [-5.012, -1.377, 13.032], [-1.637, -0.626, 13.378], [-4.932, -3.466, 14.337], [-2.375, 3.754, 14.372], [-3.693, 0.173, 14.388], [-5.796, 0.863, 15.226], [-3.237, -2.036, 15.105], [-1.976, 1.569, 15.226], [-5.344, -1.326, 16.182], [-4.105, 2.315, 16.169], [-1.566, -0.608, 16.178], [-5.792, 0.853, 17.72], [-3.265, -2.041, 17.614], [-2.053, 1.585, 17.678], [-5.353, -1.385, 18.652], [-4.137, 2.364, 18.714], [-1.61, -0.569, 18.652]]}}, {"contact_face": "(0001)", "contact_strains_percent": [-4.4, -4.4], "area_angstrom2": 38.4, "formula": "C140Ga23Ni12O14", "electron_barrier_eV": 4.2, "hole_barrier_eV": 1.1, "interface_energy_J_per_m2": -2.9, "k_mesh": [6, 6, 1], "largest_force_eV_per_angstrom": 0.222, "relaxation_settled": true, "thickest_mixed_layer_angstrom": 0.0, "contact_atoms": 35, "contact_atoms_over_3.6_angstrom_from_the_semiconductors": 27, "structure_from_the_learned_potential": {"lattice_angstrom": [[-1.259, 6.541, 0.0], [-5.035, -4.361, 0.0], [-1.064, 2.706, 35.475]], "species": ["Ga", "Ga", "Ga", "Ni", "Ni", "Ni", "Ga", "Ga", "Ga", "Ga", "Ga", "Ga", "O", "O", "O", "O", "O", "O", "O", "C", "C", "C", "C", "C", "C", "C", "C", "C", "C", "C", "C", "C", "C", "C", "C", "C", "C", "C", "C", "C", "C", "C", "C", "C", "C", "C", "C", "C", "C", "C", "C", "C", "C", "C", "C", "C", "C", "C", "C", "C", "C", "C", "C", "C", "C", "C", "C", "C", "C", "C", "C", "C", "C", "C", "C", "C", "C", "C", "C", "C", "C", "C", "C", "C", "C", "C", "C", "C", "C", "C", "C", "C", "C", "C", "C", "C", "C", "C", "C", "C", "C", "C", "C", "C", "C", "C", "C", "C", "C", "C", "C", "C", "C", "C", "C", "C", "C", "C", "C", "C", "C", "C", "C", "C", "C", "C", "C", "C", "C", "C", "C", "C", "C", "C", "C", "C", "C", "C", "C", "C", "C", "C", "C", "C", "C", "C", "C", "C", "C", "C", "C", "C", "C", "C", "C", "C", "C", "C", "C", "O", "O", "O", "O", "O", "O", "O", "Ga", "Ga", "Ga", "Ga", "Ga", "Ni", "Ni", "Ni", "Ga", "Ga", "Ga", "Ni", "Ni", "Ni", "Ga", "Ga", "Ga", "Ga", "Ga", "Ga", "Ni", "Ni", "Ni"], "cartesian_positions_angstrom": [[-5.666, 0.182, -16.511], [-4.44, 3.802, -16.44], [-1.885, 0.885, -16.404], [-2.318, 3.214, -15.42], [-6.253, 2.147, -15.147], [-2.761, -0.845, -14.98], [-3.912, 1.393, -14.859], [-5.142, -1.96, -14.844], [-1.226, -0.693, -13.141], [-2.266, 2.845, -13.056], [-5.142, 2.881, -13.05], [-3.932, -0.583, -12.974], [-2.549, 4.359, -11.969], [-3.753, 2.167, -11.978], [-3.745, -2.163, -11.936], [-2.509, 0.063, -11.925], [-1.123, 2.116, -11.905], [-5.176, 0.064, -11.896], [-0.024, -0.016, -11.874], [-2.521, 4.364, -10.545], [-3.772, 2.18, -10.55], [-1.237, 2.183, -10.541], [-5.05, 0.009, -10.528], [-2.512, 0.011, -10.518], [-3.771, -2.175, -10.525], [-1.264, 6.544, -10.493], [-2.515, 2.908, -10.036], [-3.776, 0.731, -10.015], [-5.029, 2.911, -10.017], [-2.513, -1.447, -10.012], [-5.025, -1.45, -10.001], [-1.257, 0.736, -9.992], [-1.268, 5.091, -10.0], [-2.512, 2.911, -8.484], [-3.779, 0.731, -8.472], [-5.025, 2.909, -8.472], [-1.26, 0.729, -8.467], [-5.028, -1.453, -8.469], [-1.266, 5.085, -8.469], [-2.514, -1.447, -8.471], [-2.517, 1.458, -7.96], [-3.768, 3.64, -7.961], [-1.254, 3.634, -7.953], [-3.774, -0.723, -7.954], [-5.03, -2.909, -7.957], [-5.039, 1.455, -7.955], [-1.258, -0.722, -7.944], [-1.26, 3.634, -6.412], [-2.519, 1.453, -6.418], [-5.032, -2.904, -6.418], [-3.777, 3.634, -6.418], [-3.772, -0.725, -6.414], [-1.262, -0.731, -6.407], [-5.033, 1.456, -6.414], [-1.258, 2.18, -5.906], [-2.52, 4.357, -5.901], [-0.0, 0.002, -5.91], [-2.517, 0.0, -5.897], [-5.033, 0.0, -5.907], [-3.774, -2.18, -5.905], [-3.774, 2.183, -5.903], [-2.518, 4.354, -4.364], [-6.294, 2.185, -4.371], [-1.26, 2.18, -4.368], [-2.515, 0.001, -4.359], [-5.038, 0.003, -4.366], [-3.779, -2.174, -4.366], [-3.778, 2.178, -4.365], [-5.04, -1.451, -3.854], [-1.262, 5.092, -3.856], [-3.777, 0.726, -3.853], [-5.035, 2.912, -3.856], [-1.257, 0.729, -3.852], [-2.519, 2.902, -3.852], [-2.516, -1.455, -3.854], [-5.036, -1.454, -2.313], [-1.259, 5.088, -2.313], [-3.777, 0.727, -2.313], [-5.036, 2.907, -2.313], [-1.259, 0.727, -2.313], [-2.518, 2.907, -2.313], [-2.518, -1.454, -2.313], [-3.777, -0.727, -1.799], [-5.036, 1.454, -1.799], [-2.518, 1.454, -1.799], [-3.777, 3.634, -1.799], [-5.036, -2.907, -1.799], [-1.259, 3.634, -1.799], [-1.259, -0.727, -1.799], [-3.777, -0.727, -0.257], [-5.036, 1.454, -0.257], [-2.518, 1.454, -0.257], [-3.777, 3.634, -0.257], [-5.036, -2.907, -0.257], [-1.259, 3.634, -0.257], [-1.259, -0.727, -0.257], [-2.518, 0.0, 0.257], [-3.777, 2.18, 0.257], [-1.259, 2.18, 0.257], [-2.518, 4.361, 0.257], [-3.777, -2.18, 0.257], [-5.036, 0.0, 0.257], [-1.259, 6.541, 0.257], [-2.518, 0.0, 1.799], [-3.777, 2.18, 1.799], [-1.259, 2.18, 1.799], [-2.518, 4.361, 1.799], [-3.777, -2.18, 1.799], [-5.036, 0.0, 1.799], [-1.259, 6.541, 1.799], [-1.259, 0.727, 2.313], [-2.518, 2.907, 2.313], [-5.036, -1.454, 2.313], [-1.259, 5.088, 2.313], [-2.518, -1.454, 2.313], [-3.777, 0.727, 2.313], [-5.036, 2.907, 2.313], [-1.257, 0.731, 3.855], [-2.515, 2.907, 3.852], [-5.034, -1.451, 3.852], [-1.259, 5.094, 3.853], [-2.516, -1.455, 3.853], [-3.778, 0.727, 3.856], [-5.033, 2.91, 3.853], [-3.772, -0.729, 4.367], [-5.035, 1.458, 4.369], [-1.258, 3.638, 4.362], [-2.518, 1.455, 4.367], [-3.775, 3.632, 4.366], [-5.033, -2.904, 4.366], [-1.26, -0.724, 4.367], [-1.256, 3.634, 5.898], [-3.769, -0.724, 5.904], [-5.032, 1.46, 5.909], [-2.514, 1.46, 5.907], [-1.258, -0.723, 5.905], [-3.777, 3.635, 5.906], [-5.035, -2.902, 5.907], [-2.516, 4.357, 6.412], [-5.029, -0.003, 6.41], [-2.512, 0.01, 6.424], [-6.295, 2.189, 6.42], [-3.772, 2.184, 6.43], [-1.258, 2.185, 6.427], [-3.777, -2.177, 6.428], [-2.518, 4.364, 7.942], [-5.032, 0.006, 7.937], [-2.513, 0.011, 7.96], [-6.294, 2.186, 7.961], [-1.258, 2.188, 7.976], [-3.774, 2.186, 7.979], [-3.773, -2.172, 7.98], [-1.257, 5.087, 8.43], [-2.501, -1.435, 8.483], [-5.041, -1.442, 8.485], [-5.033, 2.907, 8.491], [-3.787, 0.722, 8.494], [-1.256, 0.735, 8.495], [-2.516, 2.917, 8.499], [-1.257, 5.079, 9.801], [-2.398, -1.383, 9.848], [-3.898, 0.636, 9.857], [-5.043, -1.466, 9.909], [-1.25, 0.756, 9.915], [-4.982, 2.883, 9.919], [-2.556, 2.933, 9.939], [-3.621, -2.082, 10.939], [-2.732, 1.357, 10.983], [-1.238, 6.445, 11.021], [-1.233, 3.735, 11.068], [-2.168, -0.723, 12.493], [-1.275, 5.061, 13.017], [-3.846, -2.211, 13.235], [-2.547, 1.428, 13.298], [-2.97, 3.596, 13.858], [-4.284, -0.002, 13.923], [-0.424, 0.69, 13.995], [-2.129, -0.76, 14.86], [-4.639, 2.159, 14.758], [-0.893, 2.891, 14.73], [-3.822, -2.206, 15.785], [-1.278, 5.055, 15.779], [-2.569, 1.438, 15.822], [-2.127, -0.748, 17.257], [-4.656, 2.161, 17.252], [-0.889, 2.878, 17.202], [-3.811, -2.176, 18.231], [-1.3, 5.023, 18.238], [-2.552, 1.43, 18.29]]}, "structure_relaxed_in_r2scan": {"lattice_angstrom": [[-1.259, 6.541, 0.0], [-5.035, -4.361, 0.0], [-1.199, 2.698, 35.564]], "species": ["Ga", "Ga", "Ga", "Ni", "Ni", "Ni", "Ga", "Ga", "Ga", "Ga", "Ga", "Ga", "O", "O", "O", "O", "O", "O", "O", "C", "C", "C", "C", "C", "C", "C", "C", "C", "C", "C", "C", "C", "C", "C", "C", "C", "C", "C", "C", "C", "C", "C", "C", "C", "C", "C", "C", "C", "C", "C", "C", "C", "C", "C", "C", "C", "C", "C", "C", "C", "C", "C", "C", "C", "C", "C", "C", "C", "C", "C", "C", "C", "C", "C", "C", "C", "C", "C", "C", "C", "C", "C", "C", "C", "C", "C", "C", "C", "C", "C", "C", "C", "C", "C", "C", "C", "C", "C", "C", "C", "C", "C", "C", "C", "C", "C", "C", "C", "C", "C", "C", "C", "C", "C", "C", "C", "C", "C", "C", "C", "C", "C", "C", "C", "C", "C", "C", "C", "C", "C", "C", "C", "C", "C", "C", "C", "C", "C", "C", "C", "C", "C", "C", "C", "C", "C", "C", "C", "C", "C", "C", "C", "C", "C", "C", "C", "C", "C", "C", "O", "O", "O", "O", "O", "O", "O", "Ga", "Ga", "Ga", "Ga", "Ga", "Ni", "Ni", "Ni", "Ga", "Ga", "Ga", "Ni", "Ni", "Ni", "Ga", "Ga", "Ga", "Ga", "Ga", "Ga", "Ni", "Ni", "Ni"], "cartesian_positions_angstrom": [[-5.518, 0.232, -16.469], [-4.33, 3.817, -16.436], [-1.767, 0.897, -16.378], [-2.175, 3.174, -15.509], [-6.271, 2.095, -15.067], [-2.772, -0.798, -15.006], [-3.856, 1.47, -14.852], [-5.04, -1.998, -14.844], [-1.245, -0.676, -13.112], [-2.264, 2.833, -13.073], [-5.134, 2.848, -13.046], [-3.944, -0.585, -12.977], [-2.557, 4.351, -11.99], [-3.746, 2.163, -11.977], [-3.745, -2.169, -11.953], [-2.528, 0.061, -11.931], [-1.135, 2.102, -11.919], [-5.184, 0.07, -11.914], [-0.031, -0.016, -11.876], [-2.521, 4.362, -10.559], [-3.772, 2.18, -10.554], [-1.247, 2.172, -10.553], [-5.056, 0.007, -10.547], [-2.519, 0.006, -10.526], [-3.777, -2.182, -10.54], [-1.268, 6.536, -10.496], [-2.517, 2.908, -10.046], [-3.782, 0.729, -10.03], [-5.035, 2.906, -10.028], [-2.519, -1.454, -10.03], [-5.035, -1.452, -10.024], [-1.262, 0.727, -9.998], [-1.268, 5.085, -10.003], [-2.516, 2.904, -8.49], [-3.783, 0.731, -8.485], [-5.033, 2.912, -8.483], [-1.267, 0.727, -8.468], [-5.032, -1.452, -8.484], [-1.266, 5.084, -8.47], [-2.52, -1.459, -8.482], [-2.524, 1.453, -7.962], [-3.773, 3.63, -7.967], [-1.26, 3.63, -7.967], [-3.776, -0.724, -7.969], [-5.038, -2.905, -7.968], [-5.038, 1.458, -7.968], [-1.266, -0.73, -7.96], [-1.26, 3.636, -6.426], [-2.52, 1.456, -6.42], [-5.037, -2.906, -6.427], [-3.778, 3.633, -6.423], [-3.778, -0.73, -6.426], [-1.26, -0.728, -6.422], [-5.041, 1.452, -6.426], [-1.258, 2.184, -5.912], [-2.519, 4.359, -5.91], [-0.002, 0.002, -5.909], [-2.519, -0.002, -5.912], [-5.034, -0.002, -5.91], [-3.778, -2.182, -5.908], [-3.781, 2.178, -5.912], [-2.52, 4.361, -4.369], [-6.294, 2.18, -4.368], [-1.263, 2.178, -4.37], [-2.52, 0.002, -4.37], [-5.037, -0.001, -4.368], [-3.778, -2.18, -4.366], [-3.777, 2.181, -4.37], [-5.04, -1.455, -3.855], [-1.26, 5.086, -3.854], [-3.778, 0.728, -3.854], [-5.035, 2.907, -3.854], [-1.259, 0.725, -3.854], [-2.519, 2.907, -3.854], [-2.518, -1.452, -3.855], [-5.036, -1.454, -2.313], [-1.259, 5.088, -2.313], [-3.777, 0.727, -2.313], [-5.036, 2.907, -2.313], [-1.259, 0.727, -2.313], [-2.518, 2.907, -2.313], [-2.518, -1.454, -2.313], [-3.777, -0.727, -1.799], [-5.036, 1.454, -1.799], [-2.518, 1.454, -1.799], [-3.777, 3.634, -1.799], [-5.036, -2.907, -1.799], [-1.259, 3.634, -1.799], [-1.259, -0.727, -1.799], [-3.777, -0.727, -0.257], [-5.036, 1.454, -0.257], [-2.518, 1.454, -0.257], [-3.777, 3.634, -0.257], [-5.036, -2.907, -0.257], [-1.259, 3.634, -0.257], [-1.259, -0.727, -0.257], [-2.518, 0.0, 0.257], [-3.777, 2.18, 0.257], [-1.259, 2.18, 0.257], [-2.518, 4.361, 0.257], [-3.777, -2.18, 0.257], [-5.036, 0.0, 0.257], [-1.259, 6.541, 0.257], [-2.518, 0.0, 1.799], [-3.777, 2.18, 1.799], [-1.259, 2.18, 1.799], [-2.518, 4.361, 1.799], [-3.777, -2.18, 1.799], [-5.036, 0.0, 1.799], [-1.259, 6.541, 1.799], [-1.259, 0.727, 2.313], [-2.518, 2.907, 2.313], [-5.036, -1.454, 2.313], [-1.259, 5.088, 2.313], [-2.518, -1.454, 2.313], [-3.777, 0.727, 2.313], [-5.036, 2.907, 2.313], [-1.259, 0.729, 3.855], [-2.518, 2.907, 3.854], [-5.036, -1.454, 3.853], [-1.26, 5.089, 3.855], [-2.516, -1.454, 3.854], [-3.778, 0.726, 3.856], [-5.035, 2.906, 3.854], [-3.774, -0.73, 4.366], [-5.035, 1.453, 4.37], [-1.258, 3.633, 4.364], [-2.519, 1.454, 4.367], [-3.778, 3.633, 4.368], [-5.034, -2.907, 4.367], [-1.258, -0.725, 4.369], [-1.258, 3.63, 5.902], [-3.773, -0.73, 5.907], [-5.034, 1.453, 5.913], [-2.517, 1.455, 5.911], [-1.26, -0.728, 5.91], [-3.778, 3.632, 5.91], [-5.037, -2.905, 5.911], [-2.518, 4.353, 6.416], [-5.032, -0.008, 6.412], [-2.515, 0.004, 6.425], [-6.294, 2.186, 6.422], [-3.774, 2.181, 6.431], [-1.26, 2.181, 6.43], [-3.777, -2.182, 6.431], [-2.521, 4.356, 7.947], [-5.034, -0.003, 7.94], [-2.515, 0.003, 7.965], [-6.292, 2.181, 7.965], [-1.259, 2.182, 7.983], [-3.778, 2.179, 7.984], [-3.774, -2.18, 7.986], [-1.259, 5.082, 8.428], [-2.503, -1.442, 8.49], [-5.039, -1.45, 8.488], [-5.034, 2.903, 8.495], [-3.79, 0.714, 8.494], [-1.256, 0.728, 8.495], [-2.519, 2.911, 8.5], [-1.26, 5.078, 9.796], [-2.398, -1.389, 9.856], [-3.907, 0.634, 9.856], [-5.056, -1.486, 9.912], [-1.251, 0.759, 9.915], [-4.986, 2.879, 9.93], [-2.559, 2.935, 9.934], [-3.623, -2.086, 10.932], [-2.735, 1.369, 10.954], [-1.245, 6.432, 11.018], [-1.234, 3.739, 11.061], [-2.199, -0.689, 12.481], [-1.311, 5.1, 12.996], [-3.859, -2.167, 13.252], [-2.556, 1.456, 13.289], [-2.982, 3.627, 13.833], [-4.315, 0.034, 13.945], [-0.422, 0.723, 13.998], [-2.122, -0.739, 14.853], [-4.625, 2.192, 14.797], [-0.929, 2.923, 14.797], [-3.843, -2.16, 15.81], [-1.293, 5.102, 15.815], [-2.569, 1.45, 15.865], [-2.11, -0.726, 17.288], [-4.655, 2.173, 17.279], [-0.864, 2.914, 17.277], [-3.762, -2.166, 18.293], [-1.328, 5.075, 18.323], [-2.546, 1.446, 18.361]]}}], "notes_on_the_results": {"notes": ["the search could add or remove atoms at the chemical potentials given, as if from a reservoir, and the interface energy includes what that gained; had the two crystals been their only source, with pure elements left over, the same cells would give −2.50 J/m², or less if those elements reacted in turn"]}, "run_times": ["structure search with the learned potential PET-MAD, 3 runs (189 to 264 atoms): 1,770 to 2,102 s each on 16 vCPUs (AMD EPYC).", "r²SCAN relaxation in our DFT code, 2 runs (189 to 190 atoms): 421 to 512 s each on 16 vCPUs (Intel Xeon).", "r²SCAN single point in our DFT code, 2 runs (189 to 190 atoms): 838 to 1,107 s each on 16 vCPUs (AMD EPYC)."]}